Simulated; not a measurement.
{"formula": "Co2NiRhAl4", "space_group": "R-3m", "property": "magnetic moments under pressure", "method": {"name": "r²SCAN, from cells of slightly less and more volume with the shape and atoms relaxed, at 0 K", "program": "dft", "known_error": "In our tests of r²SCAN on three strongly magnetic metals, the net moment's fall with pressure was within 12% of the measured one in two of them, but three times too small in YFe₂, and in 29 crystals whose d ln m/d ln V was 1 or more, another meta-GGA found no magnetic order in half, and typically differed by a factor of two in the rest."}, "notes": ["The remaining notes are on the crystal's structure and ground state.", "r²SCAN puts the magnetic metals Cr, Fe and Co too low in energy beside many of their compounds, so one that has been made can seem unstable, most of all where that element is among its competing phases.", "r²SCAN can give a metal moments that are too large, or that the real one lacks, and can choose the wrong order."], "caution": "The crystal's structure or ground state is in some doubt; see the notes after the results.", "values": {"log_moment_slope_with_log_volume": 1.54, "hydrostatic_bulk_modulus_GPa": 176}, "structure": {"cell": {"a": 4.096, "c": 20.085}, "sites": [["Co", "6c", 0, 0, 0.2512], ["Ni", "3a", 0, 0, 0], ["Rh", "3b", 0, 0, 0.5], ["Al", "6c", 0, 0, 0.1236], ["Al", "6c", 0, 0, 0.3738]], "relaxed_in": "r²SCAN", "starting_structure": "a calculated one from the Alexandria database"}, "ground_state": {"method": "r²SCAN", "program": "dft", "energy_above_hull_meV_per_atom": 13, "magnetic_order": "antiferromagnetic"}, "notes_on_the_results": {"notes": ["With 2% less and more volume (steps of 0.02 in ln V), and the shape and atoms relaxed, in the same magnetic order, the pressure changes by +3.67 and −3.36 GPa, which is a bulk modulus of 176 GPa. Each 1% of volume changes a by 0.33% and c by 0.33%.", "The integral of the spin density's size, which is 0.40 μB per atom, changes by −3.11% when squeezed and by +3.05% when stretched, so d ln m/d ln V is 1.54.", "The remaining notes are on the crystal's structure and ground state.", "In its magnetic order, a distortion strains the crystal by up to 0.4%, which is averaged out in the structure that is given."]}, "run_times": {"this_property": ["r²SCAN relaxation in a fixed cell, 7 runs (16 atoms, 432 k-points, spin-polarised): from 22 s (2 steps) to 36 s (3 steps) on 16 vCPUs (AMD EPYC), summing to 3.5 min."]}}